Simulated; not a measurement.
{"formula": "YbMnSi", "space_group": "Pnma", "property": "relaxed structure and formation energy", "method": {"name": "r²SCAN", "program": "our DFT code", "known_error": "On magnetic metals in our tests, it missed measured formation enthalpies by 0.08 eV per atom and volumes by 2% on average."}, "notes": ["A learned potential took the relaxation's first steps, and DFT finished it. No distortion of lower symmetry was looked for, except any that an order of spins or orbitals brings, so the crystal may be unstable against one.", "The hull is built from a list of measured and predicted phases of these elements, in the same method. Most of those were relaxed by a learned potential and then loosely by DFT, which in a few left the potential's cell as it was.", "In our tests the cohesive energies of 22 transition metals missed by 0.4 eV per atom on average, and a compound carries its elements' errors in proportion.", "The states at the Fermi level are averaged over about 0.1 eV.", "The formation energy is relative to fcc Yb, antiferromagnetic δ-Mn (lower in r²SCAN than its usual form) and diamond Si.", "r²SCAN binds trivalent Yb too weakly, by about 0.6 eV for each Yb atom beyond its usual error, and divalent YbCl₂ by 0.4, in our tests against measurement. It also puts Yb's filled 4f levels too high, which narrows the gap of a compound of divalent Yb or closes it.", "r²SCAN can give a metal moments that are too large, or that the real one lacks, and can choose the wrong order.", "r²SCAN's large moments on Mn made several metals' volumes over 5% too large in our tests."], "caution": "Some of these results are doubtful; see the notes after them.", "values": {"formation_energy_eV_per_atom": -0.566, "energy_above_hull_meV_per_atom": null, "cohesive_energy_eV_per_atom": 3.87, "band_gap_eV": 0.0, "states_at_fermi_level_per_eV_per_atom": 0.71, "unenhanced_sommerfeld_coefficient_mJ_per_K2_per_mol_of_atoms": 1.66, "density_g_per_cm3": 7.41, "volume_Å3_per_atom": 19.12, "magnetic_order": "antiferromagnetic", "kind_of_order_is_decided_in_this_method": true, "net_moment_μB_per_formula_unit": 0.0, "formation_energy_with_spin_orbit_eV_per_atom": -0.583, "band_gap_with_spin_orbit_eV": 0.0, "states_at_fermi_level_with_spin_orbit_per_eV_per_atom": null, "dimensions_of_bonding": 3, "is_polar": false, "nearest_neighbours_Å": {"Mn–Si": 2.56, "Yb–Si": 2.98}, "neighbours": {"Yb": "5 Si (1 at 2.98, 2 at 3.00 and 2 at 3.01 Å), 6 Mn at 3.06 to 3.35 Å and 4 Yb (2 at 3.57 and 2 at 3.67 Å)", "Mn": "4 Si (2 at 2.56, 1 at 2.57 and 1 at 2.69 Å), 6 Yb at 3.06 to 3.35 Å and 2 Mn at 3.08 Å", "Si": "4 Mn (2 at 2.56, 1 at 2.57 and 1 at 2.69 Å) and 5 Yb (1 at 2.98, 2 at 3.00 and 2 at 3.01 Å)"}, "lowest_mixture_of_other_formulas": [{"formula": "YbMn2Si2", "space_group": "I4/mmm", "share_of_atoms": 0.476, "formation_energy_eV_per_atom": -0.575, "structure_is_from": "the Materials Project"}, {"formula": "Yb5Si3", "space_group": "I4/mcm", "share_of_atoms": 0.381, "formation_energy_eV_per_atom": -0.662, "structure_is_by_analogy": true}, {"formula": "Mn", "share_of_atoms": 0.143}], "energy_above_that_mixture_meV_per_atom": -40}, "measured": ["Measured at an unlisted temperature: a = 6.850 Å, b = 3.982 Å and c = 7.863 Å (Fornasini et al., Journal of Alloys and Compounds 335, 120, 2002; COD 1531465). The relaxed volume is 7.0% larger. In the measured cell, the relaxed fractional coordinates put every atom within 0.12 Å of its measured place. One Mn atom's 2 nearest Mn in the measured crystal lie at a mean of 2.90 Å, and in the relaxed one the same atoms lie at a mean of 3.08 Å. Either the calculation or the measurement may be at fault, since published coordinates are often much less sure than the cell.", "Measured: volume 17.87 Å³/atom (diffraction)."], "structure": {"cell": {"a": 7.057, "b": 4.204, "c": 7.734}, "sites": [["Yb", "4c", 0.0131, 0.25, 0.1858], ["Mn", "4c", 0.1425, 0.25, 0.5649], ["Si", "4c", 0.2817, 0.25, 0.8892]], "relaxed_in": "r²SCAN", "before_relaxation": {"source": "a measured one from the Crystallography Open Database", "space_group": "Pnma", "cell": {"a": 6.85, "b": 3.982, "c": 7.863}, "sites": [["Yb", "4c", 0.0239, 0.25, 0.1786], ["Mn", "4c", 0.1388, 0.25, 0.5571], ["Si", "4c", 0.2741, 0.25, 0.8768]]}}, "notes_on_the_results": {"notes": ["The values with spin–orbit coupling rest on a further run, with no atom moved and the spins started along c. All the others leave it out. In our tests on six compounds, our DFT code and VASP differed by 0.01 eV per atom on average in the coupling's effect on the formation energy. The states vary steeply with energy near the Fermi level, so their average can be far from the density at that level itself.", "Its volume ends 7% larger than in the measured structure from which it began, which is beyond the usual error.", "Learned potentials relaxed some other structures of this formula and put them higher, and DFT didn't calculate them, so one may still be lower."]}, "run_times": {"relaxation_and_ground_state": ["Our DFT code, r²SCAN single point (12 atoms, 54 k-points, spin-polarised): 56 s on 4 vCPUs (AMD EPYC).", "Our DFT code, r²SCAN single point, 14 runs (spin-polarised): from 40 s (12 atoms, 192 k-points, light settings) to 3.6 min (12 atoms, 400 k-points) on 16 vCPUs (AMD EPYC), summing to 21 min.", "Our DFT code, r²SCAN relaxation, 3 runs (12 atoms, spin-polarised): from 80 s (168 k-points, 3 steps) to 5.6 min (168 k-points, 6 steps) on 16 vCPUs (AMD EPYC), summing to 11 min.", "Our DFT code, r²SCAN single point with band energies (12 atoms, 400 k-points, bands at 198 k-points, spin-polarised): 3.1 min on 16 vCPUs (AMD EPYC).", "Our DFT code, r²SCAN single point with density of states (12 atoms, 108 k-points, 864-point k-mesh for the density of states, spin-polarised): 1.9 min on 16 vCPUs (AMD EPYC).", "Our DFT code, r²SCAN+SOC single point with density of states (12 atoms, 108 k-points, 864-point k-mesh for the density of states): 13 min on 16 vCPUs (AMD EPYC).", "Together these used 13 vCPU-hours."]}}